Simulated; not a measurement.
{"formula": "MgMoO4", "space_group": "C2/m", "property": "effective masses", "method": {"name": "r²SCAN without spin–orbit coupling or phonons, as the bare bands' conductivity masses, averaged over each edge's carriers at 300 K", "program": "The DFT code and BoltzTraP2 26.3.1"}, "notes": ["A carrier's mass is the harmonic mean over directions.", "The distance to the next band is the least at one k-point, among the states within 0.1 eV of the edge.", "Coordinates of k are in the reciprocal axes of the conventional cell.", "The remaining notes are on the crystal's structure and ground state.", "In a wide-gap oxide of Ti, V, Nb, Ta, Mo or W, the gap in r²SCAN is typically 0 to 15% below the measured edge of absorption, by our tests."], "caution": "Some of these results are doubtful; see the notes after them.", "structure": {"cell": {"a": 10.289, "b": 9.277, "c": 7.041, "beta": 107.12}, "sites": [["Mg", "4g", 0, 0.1792, 0], ["Mg", "4i", 0.2009, 0, 0.3578], ["Mo", "4h", 0, 0.2497, 0.5], ["Mo", "4i", 0.2698, 0, 0.905], ["O", "4i", 0.1407, 0, 0.0392], ["O", "4i", 0.1996, 0, 0.6453], ["O", "8j", 0.0417, 0.1527, 0.3037], ["O", "8j", 0.1343, 0.3441, 0.0282], ["O", "8j", 0.1419, 0.3555, 0.6084]], "relaxed_in": "r²SCAN", "starting_structure": "a measured one from the Crystallography Open Database"}, "values": {"electron_mass_mₑ": 4.7, "electron_masses_by_direction_mₑ": {"along b": 3.8, "at 35° from c": 3.8, "at 35° from the normal to the bc plane": 9.3}, "electron_density_of_states_mass_mₑ": 4.3, "effective_density_of_conduction_states_at_300_K_per_cm3": 2.3e+20, "conduction_bottom_at": "Γ", "distance_to_the_next_conduction_band_eV": 0.04, "hole_mass_mₑ": 7.1, "hole_masses_by_direction_mₑ": {"along b": 3.5, "at 9° from the normal to the bc plane": 8.6, "at 9° from c": 48}, "hole_density_of_states_mass_mₑ": 8.0, "effective_density_of_valence_states_at_300_K_per_cm3": 5.6e+20, "valence_top_at": "zone-boundary point k = (1, 0, 0)", "distance_to_the_next_valence_band_eV": 0.01}, "ground_state": {"method": "r²SCAN", "program": "dft", "energy_above_hull_meV_per_atom": 0, "magnetic_order": "none"}, "notes_on_the_results": {"on_the_method": {"known_error": "We have no test on bands as narrow as its electrons' and holes', whose masses depend strongly on the functional, and whose real carriers often hop as small polarons."}}, "run_times": {"this_property": ["r²SCAN single point with band energies, 4 runs (24 atoms, 36 k-points): from 13 s (bands at 57 k-points) to 77 s (bands at 320 k-points) on 16 vCPUs, summing to 2.6 min.", "r²SCAN single point with band energies (24 atoms, 36 k-points, bands at 5 k-points): 13 s on 4 vCPUs (AMD EPYC).", "BoltzTraP2, band interpolation and Boltzmann transport (24 atoms, 12 bands, 317 irreducible k-points): 6 s on 4 vCPUs (AMD EPYC).", "Together these used 44 vCPU-minutes."]}}